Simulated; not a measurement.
{"formula": "Sc5WRu6", "space_group": "Cmmm", "property": "plasma frequency and Fermi velocity", "method": {"name": "r²SCAN", "program": "The DFT code and BoltzTraP2 26.3.1", "known_error": "In our tests on 28 metals, its plasma frequencies missed the measured ones by 13% in the median and were mostly too high, most of all in the magnets Fe and FeSn, at 1.7 and 2.6 times the measured."}, "notes": ["BoltzTraP2 interpolated the bands from 1222 irreducible k-points. The sums over the Fermi surface are at 300 K, without spin–orbit coupling. The plasma frequency is Drude's, unscreened. All electrons are taken to have one mean free path λ, which isn't calculated. Correlations that make electrons heavier are left out."], "structure": {"cell": {"a": 4.487, "b": 13.442, "c": 6.359}, "sites": [["Sc", "2a", 0, 0, 0], ["Sc", "4i", 0, 0.3333, 0], ["Sc", "4j", 0, 0.332, 0.5], ["W", "2d", 0, 0, 0.5], ["Ru", "4l", 0, 0.5, 0.2645], ["Ru", "8n", 0, 0.1601, 0.2567]], "relaxed_in": "r²SCAN", "starting_structure": "a calculated one from the Alexandria database"}, "values": {"plasma_frequency_eV": 5.24, "rms_fermi_velocity_1e5_m_per_s": 6.42, "resistivity_times_mean_free_path_1e-16_ohm_m2": 12.5, "lowest_plasma_frequency_eV": 5.1, "highest_plasma_frequency_eV": 5.49, "resistivity_times_mean_free_path_along_best_axis_1e-16_ohm_m2": 11.7, "resistivity_times_mean_free_path_along_worst_axis_1e-16_ohm_m2": 13.0}, "ground_state": {"method": "r²SCAN", "program": "dft", "energy_above_hull_meV_per_atom": 0, "magnetic_order": "none"}, "notes_on_the_results": {"notes": ["The plasma frequency is 5.49 eV along c, 5.12 along b and 5.10 along a, with a root mean square of 5.24. On their own k-mesh, these sums have 0.41 states per eV and atom at the Fermi level.", "The resistivity times λ is 11.7 × 10⁻¹⁶ Ω m² along c, 12.9 along a and 13.0 along b, with a harmonic mean of 12.5."]}, "run_times": {"this_property": ["r²SCAN single point with band energies, 8 runs (12 atoms, 216 k-points): from 12 s (bands at 83 k-points) to 24 s (bands at 611 k-points) on 16 vCPUs (AMD EPYC), summing to 2.6 min.", "BoltzTraP2, band interpolation and Boltzmann transport, 4 runs (12 atoms, 9 bands): from 8 s (83 irreducible k-points) to 15 s (1,222 irreducible k-points) on 4 vCPUs (AMD EPYC), summing to 43 s.", "Together these used 45 vCPU-minutes."]}}